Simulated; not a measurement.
{"material": "amorphous Pb₃₈Nb₃₂Bi₃₀ oxide", "nominal_atomic_percent": {"Bi": 11.41, "Nb": 12.17, "O": 61.98, "Pb": 14.45}, "how_its_cells_were_made": "The learned potential PET-MAD-S 1.6 cooled 6 melts of about 102 atoms (starting temperature 4000 to 4400 K) at 88 to 96 K/ps, with its pressure corrected to DFT's, to 45% of their starting temperature, and then to 300 K in a few ps. VASP, in r²SCAN+rVV10 without spin, then relaxed each glass's atoms and volume at 0 K. Springs kept the hot anions from pairing. So fast a quench leaves more disorder than a real glass has, and the composition may really crystallise or unmix.", "cells": 6, "density": {"method": "The volume that VASP's r²SCAN+rVV10 gave after the learned potential's quench.", "known_error": "It was 4% from the measured density (root mean square) in 45 oxide glasses and dense films.", "g_per_cm3": 6.98}, "thermal_conductivity": {"method": "Calculated by the harmonic theory of Allen and Feldman, in r²SCAN+rVV10 without spin, by our plane-wave PAW DFT code. That relaxed each cell's atoms again at its volume, to 0.003 eV/Å, and found its force constants by perturbation theory, at 500 eV and Γ. They were interpolated to 4×4×4 wavevectors, with the long-ranged forces of the Born charges. A mode's diffusivity sums its couplings to the others by the heat flux, and we gave that sum's delta function a Gaussian's standard deviation of 0.76 to 0.84 meV, which is four spacings of the lower half of the modes. The modes have Bose–Einstein statistics, and the structure is frozen at every temperature. Anharmonicity, the long free paths of sound waves, any electrons' heat and a film's interfaces are left out.", "known_error": "It usually reads low, and it failed its check on films. For about 55 bulk oxide glasses at room temperature, it gave a median 0.8 of the measured value, and 0.65 to 1.1 for eight in ten. About a quarter of those were measured as diffusivities, which we multiplied by our own heat capacities. For 19 oxide and nitride films the median was 0.8 too, but that range was 0.5 to 1.6, and it predicted the changes between one laboratory's films no better than assuming none. In–Zn and In–Ga–Zn oxides read 0.45 to 0.75, and no oxide of Hf or Zr could be checked. Other temperatures are nearly unchecked, and the cold values can be much lower still, as Si₃N₄'s was at 100 K.", "numerical_tests": "In tests on three to fourteen oxide cells each, other k-points, a higher cutoff or HSE06 moved the value at 300 K by under 2%. Twice the atoms moved Al₂O₃'s by 2%, and SiO₂'s by −1 ± 8%. VASP's force constants, with our own sum, agreed within 3% in two cells.", "cautions": ["Some of these results are doubtful; see the notes after them."], "at_300_k_w_per_m_k": 0.436, "its_standard_error_over_the_cells": 0.02, "by_cell_at_300_k_w_per_m_k": {"1": 0.476, "2": 0.464, "3": 0.457, "4": 0.411, "5": 0.359, "6": 0.449}, "thermal_diffusivity_at_300_k_mm2_per_s": 0.23, "by_temperature_w_per_m_k": {"100 K": 0.246, "150 K": 0.317, "200 K": 0.37, "250 K": 0.409, "300 K": 0.436, "400 K": 0.471, "500 K": 0.491, "600 K": 0.502}, "notes_on_the_results": {"cautions": ["In cells 1, 3, 5 and 6, some interpolated modes away from Γ are imaginary, and are left out."]}}, "minimum_thermal_conductivity": {"method": "Cahill and Pohl's formula, for comparison, with the speeds of sound from Voigt's averages of VASP's r²SCAN+rVV10 elastic constants. For those a learned potential proposed how the ions follow a strain.", "known_error": "For about 75 oxides and nitrides, the value at 300 K was a median 1.0 times the measured one, and 0.7 to 1.6 for eight in ten. Such cells' Young's moduli average about a fifth under the measured ones, so the speeds are probably a tenth low.", "longitudinal_and_transverse_speeds_km_per_s": [2.66, 1.44], "at_300_k_w_per_m_k": 0.44, "at_high_temperature_w_per_m_k": 0.45}, "thermodynamics": {"method": "Our harmonic sums over the same r²SCAN+rVV10 modes of our DFT code, at constant volume.", "known_error": "They weren't checked against measurements. They leave out anharmonicity, expansion, the glass transition and the configurational entropy.", "heat_capacity_j_per_g_k": {"100 K": 0.148, "150 K": 0.195, "200 K": 0.229, "250 K": 0.254, "300 K": 0.271, "400 K": 0.293, "500 K": 0.305, "600 K": 0.313}, "vibrational_entropy_at_300_k_j_per_k_and_mole_of_atoms": 28.0, "zero_point_energy_mev_per_atom": 54.6}, "vibrations": {"method": "Our sums over the same harmonic r²SCAN+rVV10 modes and Allen–Feldman diffusivities of our DFT code, with the cells pooled. A participation ratio is 1 where all atoms share a mode's energy equally.", "known_error": "They weren't checked against measurements. In four cells of various glasses, VASP's wavenumbers agreed within about 5 cm⁻¹ (root mean square). So small a cell describes the lowest band poorly, and overstates a localised mode's participation ratio.", "columns": ["per cent of the modes", "their mean diffusivity in mm²/s", "per cent of the conductivity at 300 K", "their mean participation ratio at Γ", "per cent of the infrared intensity at Γ, by the Born charges of every cell"], "by_wavenumber_per_cm": {"0 to 50": [8.8, 0.358, 16.7, 0.21, 0.7], "50 to 100": [14.9, 0.214, 16.9, 0.25, 2.4], "100 to 150": [10.6, 0.189, 10.4, 0.34, 5.2], "150 to 200": [8.8, 0.204, 9.0, 0.34, 4.6], "200 to 250": [7.7, 0.211, 7.9, 0.32, 5.1], "250 to 300": [7.2, 0.221, 7.3, 0.3, 8.4], "300 to 350": [7.1, 0.233, 7.2, 0.29, 8.8], "350 to 400": [6.3, 0.231, 5.9, 0.25, 7.2], "400 to 450": [4.9, 0.203, 3.8, 0.19, 6.7], "450 to 500": [4.3, 0.174, 2.6, 0.16, 7.5], "500 to 550": [3.7, 0.196, 2.4, 0.15, 7.8], "550 to 600": [3.6, 0.251, 2.7, 0.18, 10.4], "600 to 650": [3.2, 0.318, 2.7, 0.18, 9.3], "650 to 700": [2.5, 0.379, 2.3, 0.2, 8.4], "700 to 750": [2.1, 0.353, 1.6, 0.17, 3.9], "750 to 800": [1.9, 0.146, 0.5, 0.11, 2.1], "800 to 850": [1.6, 0.05, 0.1, 0.06, 1.4], "850 to 900": [0.7, 0.019, 0.0, 0.04, 0.3]}}, "dielectric_response": {"method": "Perturbation theory in r²SCAN+rVV10 by our DFT code, on a shifted 2×2×2 mesh, with the ions' part from the harmonic modes at Γ. One soft mode can dominate that part in a cell, so these are medians over every cell.", "known_error": "These weren't themselves checked against measurements. In 356 oxide cells both constants were a median 2% above those of a method in VASP, whose static constant erred by about 25% against measured oxides. That one was 1.6 to 1.8 times too high for five of nine films with much La or Zr, and only 0.4 to 0.6 of the four highest measured constants, those of Nb₂O₅, SrTa₂O₆, LaLuO₃ and a bismuth borate.", "electronic_dielectric_constant": 4.79, "static_dielectric_constant": 27.9, "mean_born_charges_e": {"Bi": 4.01, "Nb": 5.49, "O": -2.54, "Pb": 3.09}}, "run_times": ["r²SCAN+rVV10 relaxation, perturbation theory with a field and Allen–Feldman sums in our DFT code, 6 runs (101 to 102 atoms): 879 to 1,138 s each on 16 vCPUs (AMD EPYC)."]}